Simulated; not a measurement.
{"formula": "Mg2CoRuP2", "space_group": "Ibam", "property": "magnetic ground state among collinear orders", "method": {"name": "r²SCAN", "program": "dft", "known_error": "On metals of V to Ni other than oxides and halides in our tests, it told rightly whether a magnet has a net moment or is an antiferromagnet in 82 of 96, made strong magnets' net moments 14% too large on average, and gave moments to 13 of 22 that have no magnetic order. Its competing phases and elements may have used any of our builds. Put on one zero, their energies agreed within 0.13 meV per atom in nine of ten, but about one magnetic run in fifty ended in another state."}, "notes": ["The moments are spins alone, and a site's is that within a sphere whose radius is about 0.4 of its atom's shortest bond.", "r²SCAN puts the magnetic metals Cr, Fe and Co too low in energy beside many of their compounds, so one that has been made can seem unstable, most of all where that element is among its competing phases.", "Plain r²SCAN's moments in the antiferromagnetic metals that we tested were about right where the measured ones are large, but 1 to 2 μB too high where those are about 2 μB or less. Plain r²SCAN also gives moments, small or large, to many metals that have no magnetic order."], "caution": "Some of these results are doubtful; see the notes after them.", "structure": {"cell": {"a": 5.448, "b": 11.648, "c": 5.57}, "sites": [["Mg", "8j", 0.2427, 0.1661, 0], ["Co", "4a", 0, 0, 0.25], ["Ru", "4b", 0.5, 0, 0.25], ["P", "8j", 0.2373, 0.891, 0]], "relaxed_in": "r²SCAN", "starting_structure": "a calculated one from the Alexandria database"}, "values": {"magnetic_order": "antiferromagnetic", "kind_of_order_is_decided_in_this_method": false, "net_moment_μB_per_formula_unit": 0.0, "site_moments_μB": {"Co": [0.65, -0.65], "Ru": [0.04, -0.04]}, "list_of_orders": [{"order": "the ground state's order (spins opposed in none of the Co–Co pairs at 2.78 Å, none at 5.45 Å and all at 6.43 Å)", "energy_meV_per_magnetic_atom": -3.5}, {"order": "spins opposed in none of the Co–Co pairs at 2.78 Å, all at 5.45 Å and half at 6.43 Å", "energy_meV_per_magnetic_atom": -2.3}, {"order": "parallel spins", "energy_meV_per_magnetic_atom": 0}, {"order": "spins opposed in half of the Co–Co pairs at 2.78 Å, none at 5.45 Å and half at 6.43 Å", "energy_meV_per_magnetic_atom": 43}]}, "ground_state": {"method": "r²SCAN", "program": "dft", "energy_above_hull_meV_per_atom": 81}, "notes_on_the_results": {"notes": ["By their coarse meshes of k-points, the list's energies can be several meV off.", "The magnetic order is undecided, since the lowest states are too close to rank with confidence. One of them has a net moment of 0.6 μB per formula unit, and the values are for another. Spins are parallel out to 6.12 Å, and opposed in all of the Co–Co pairs at 6.43 Å and in all at 7.01 Å. The spins form alternating (010) layers, 5.8 Å apart.", "This is the lowest state found from ten collinear starts. The list's distances and energies, per Co, are from rougher runs with fewer k-points, on the structure relaxed from parallel spins. With the full k-points, and relaxed only where that promised a gain, this state lies 2.5 meV per Co below parallel spins. Relaxing this order promised next to no gain, so its structure is the one to which the parallel start relaxed. The list leaves out further states, from +44 up."]}}